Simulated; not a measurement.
{"formula": "Tl2U3NpO12", "space_group": "R-3m", "property": "Bader charges", "method": {"name": "r²SCAN+U (U = 1 eV on uranium and 1 eV on Np), with Bader's analysis of the density", "program": "our DFT code", "known_error": "In our tests on over 100 crystals, our DFT code's and VASP's mean charges of an element differed by 0.01 e in the median, and by about 0.3 e at most, in perchlorates, where our DFT code's match a calculation with all the electrons."}, "notes": ["A Bader charge is not an oxidation state: in a salt it's usually smaller, and in an alloy it also counts how the atoms share the space.", "Our own script averages the atoms' charges, and gives any maximum of the density on a bond between two like atoms of a non-metal or metalloid to those atoms.", "The values leave out spin–orbit coupling.", "The remaining notes are on the crystal's structure and ground state.", "The ground state's moments on neptunium are the spins alone, without the orbital moments that spin–orbit coupling brings. The real moments on neptunium, and their order, may be quite different, or they may vanish.", "In our tests on UO₂, CeO₂ and CeF₃, the gap in r²SCAN+U was about 1 to 3 eV too narrow (against the measured gaps in Chen and Kaltsoyannis, J. Phys. Chem. C 126, 11426, 2022; Lukens et al., Chemical Science, 2023; and Itoh et al., Journal of Luminescence, 2009).", "With spin–orbit coupling a gap in r²SCAN+U is usually too narrow, so it needn't be nearer the real one than the gap without.", "r²SCAN+U can choose the wrong magnetic order, or give one to a crystal that really has none."], "caution": "The crystal's structure or ground state is in some doubt; see the notes after the results.", "structure": {"cell": {"a": 8.045, "c": 19.369}, "sites": [["Tl", "6c", 0, 0, 0.3173], ["U", "9d", 0.5, 0, 0.5], ["Np", "3a", 0, 0, 0], ["O", "18h", 0.1188, 0.8812, 0.1896], ["O", "18h", 0.1317, 0.8683, 0.934]], "relaxed_in": "r²SCAN+U (U = 1 eV on uranium and 1 eV on Np)", "starting_structure": "a calculated one from the Alexandria database"}, "values": {"mean_charges_e": {"Tl": 0.83, "U": 3.06, "Np": 2.62, "O": -1.12}, "mean_basin_volumes_Å3": {"Tl": 38.0, "U": 14.4, "Np": 16.9, "O": 17.1}}, "ground_state": {"method": "r²SCAN+U", "program": "our DFT code", "energy_above_hull_meV_per_atom": 65, "magnetic_order": "ferromagnetic", "kind_of_order_is_decided_in_this_method": false}, "notes_on_the_results": {"notes": ["The basins leave out 6% of the cell, where the density is under 0.001 electrons per bohr³.", "The remaining notes are on the crystal's structure and ground state.", "The magnetic order is undecided, since the lowest states are too close to rank with confidence. The spins lie 8.0 Å or more apart and hardly couple, so they would be paramagnetic at all but the lowest temperatures."]}, "run_times": {"this_property": ["Our DFT code, r²SCAN+U single point with Bader charges (18 atoms, 128 k-points, spin-polarised): 62 s on 16 vCPUs (Intel Xeon)."]}}